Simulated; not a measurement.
{"formula": "ZnInAsSe", "space_group": "R3m", "property": "orbital make-up of the electronic states", "method": {"name": "r²SCAN+rVV10, with Löwdin's projections of the states", "program": "our DFT code", "known_error": "In our tests on 61 crystals, our DFT code and VASP agreed within 0.05 eV on a centre and 1 point on a share nine times in ten, but another choice of orbitals often changes a share by 10 to 60% of itself, and typically moves a centre by 0.1 eV, or by 0.3 for an early metal's d and 0.7 for a metal's p."}, "notes": ["Our DFT code projects the states on free atoms' orbitals, made orthogonal by Löwdin's method, and our own script averages over energy, so counts and shares are approximate.", "A shell's centre is the mean energy of the middle 80% of its filled states, over all its element's atoms, and its marks are the means around their 10% and 90% points. Its count includes its share of the bonds, so a formally empty shell has one too.", "In our tests against measurement (in arXiv:1505.05245 and arXiv:2007.11150), r²SCAN put the d states of Zn and Cd 1.6 to 3.2 eV too high.", "Energies are from the valence-band top, and states are counted down to −17 eV. A shell may have gaps between its marks, so its centre is a mean and needn't be a level. Weight in a distant band can pull a mark far out, and the centre too.", "The shares of the highest filled and the lowest empty state are means over any states that are degenerate with them. Those within 0.3 eV can differ, since a flatter band nearby can outweigh that state.", "These states are calculated without spin–orbit coupling, which would split In 5p and Se 4p."], "caution": "Some of these results are doubtful; see the notes after them.", "values": {"filled_shells": {"Zn 3d": {"electrons_per_atom": 10.0, "centre_eV": -7.04, "lower_mark_eV": -7.2, "upper_mark_eV": -6.8}, "In 5s": {"electrons_per_atom": 1.0, "centre_eV": -6.11, "lower_mark_eV": -11.5, "upper_mark_eV": -3.1}, "In 5p": {"electrons_per_atom": 1.7, "centre_eV": null, "lower_mark_eV": null, "upper_mark_eV": -1.1}, "As 4s": {"electrons_per_atom": 1.5, "centre_eV": -10.55, "lower_mark_eV": -12.3, "upper_mark_eV": -6.4}, "As 4p": {"electrons_per_atom": 4.0, "centre_eV": -2.45, "lower_mark_eV": -5.7, "upper_mark_eV": -0.8}, "Se 4p": {"electrons_per_atom": 5.0, "centre_eV": -3.18, "lower_mark_eV": -5.7, "upper_mark_eV": -1.5}}, "shares_within_0.3_eV_of_the_valence_band_top_percent": {"As 4p": 75, "In 5p": 13, "Se 4p": 9, "Zn 3d": 1, "the rest": 2}, "shares_within_0.3_eV_of_the_conduction_band_bottom_percent": {"In 5s": 17, "As 4s": 12, "Se 4p": 5, "As 4p": 5, "In 5p": 4, "the rest": 56}, "shares_of_the_highest_filled_state_percent": {"As 4p": 76, "In 5p": 11, "Se 4p": 10, "Zn 3d": 1, "the rest": 2}, "shares_of_the_lowest_empty_state_percent": {"In 5s": 22, "As 4s": 15, "In 5p": 2, "Se 4p": 1, "the rest": 60}}, "structure": {"cell": {"a": 4.174, "c": 20.265}, "sites": [["Zn", "3a", 0, 0, 0], ["In", "3a", 0, 0, 0.4972], ["As", "3a", 0, 0, 0.1194], ["Se", "3a", 0, 0, 0.6281]], "relaxed_in": "r²SCAN+rVV10", "starting_structure": "a calculated one from the Alexandria database"}, "ground_state": {"method": "r²SCAN+rVV10", "program": "our DFT code", "energy_above_hull_meV_per_atom": 49, "magnetic_order": "none"}, "notes_on_the_results": {"notes": ["Part of In 5p lies far down, among the s bands, which pull its lower mark down to −11.8 eV, and can pull its centre too, which comes out at −4.64 eV, so neither is given as a value.", "At the conduction-band bottom the band is so light that few k-points lie near it, so the shares within 0.3 eV of it may be off by 10 points.", "The rest of the states lies in shells that aren't named, such as most elements' outer s, or in no orbital, as between the atoms. At the conduction-band bottom it is so large that the named shells are a poor description. Most metals' empty p shells aren't projected on, so their neighbours' counts and shares take in part of that weight.", "The remaining notes are on the crystal's structure and ground state.", "At its size, the gap in r²SCAN+rVV10 is typically 20 to 40% too narrow, by our tests, and can be under half the real one."]}, "run_times": {"this_property": ["Our DFT code, r²SCAN+rVV10 single point with density of states (4 atoms, 8×8×8 k-mesh, 16×16×16 k-mesh for the density of states): 16 s on 16 vCPUs (AMD EPYC)."]}}